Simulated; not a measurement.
{"what": "Modifying a surface, as before an etch: added HCl, on hydroxylated MgO(111), with 13.1 bridging OH per nm²", "coverage": "1 HCl molecule in the cell, which is 1.1 per nm², or 1/12 for each (1×1) cell of the unreconstructed face", "series": "The coverage changes, through 1, 2, 4, 6 and 8 in the cell.", "method": "Plane-wave PAW DFT in our DFT code, with a smooth cutoff centred on 570 eV, a Γ-centred 2×2 mesh, a dipole correction, and Gaussian smearing of 0.02 eV, extrapolated to zero. Slabs and gases were relaxed in r²SCAN+rVV10. RPBE, rev-vdW-DF2 and HSE06 are single points on the r²SCAN+rVV10 structures and lattice, and of those only rev-vdW-DF2 has dispersion. The cell keeps the untreated lattice, so a modified layer can be strained. Energies have no zero-point, thermal or spin–orbit terms, and none is a barrier. Each slab's energy had a search for lower electronic states, spin-polarised ones included (a lighter one in HSE06). Each gas is the lowest of a few shapes, in each functional's own lowest spin, which needn't be the measured ground state.", "starting_surface": "Mg₃₆H₂₄O₄₈, over 91.5 Å². The slab was cut from the bulk crystal, with 3 layers of Mg, of which the lowest is held. Both its outer planes are of OH.", "search": "Basin hopping with short anneals, on the learned potentials PET-MAD-XS and PET-MAD-S (1.6), which have no spin, tried 4,515 structures, with the added atoms on the surface, in its bonds and beneath it. The lowest structures with other added elements were also tried here, first on a learned potential. The surface's own atoms could move, but none was added or lost. A structure didn't count if a molecule had come off (but for a hydride that hydrogen bonds hold), if two like added atoms had bonded, if one lay among the held atoms, or if it stood over 6 Å above the starting top. DFT calculated 8 of them and relaxed 6, with PET-MAD-S choosing the optimiser's steps. The lowest in this cell needn't be the real surface's form, nor one that it can reach.", "known_errors": "This surface's values haven't been checked against measurements. On elemental metals, r²SCAN+rVV10 overbound 14 measured adatoms by a mean 12% of their bonds (0.41 eV), and RPBE erred by 5%. Against nine measured enthalpies of reactions among main-group gases, the bare electronic energies were off by a mean 2% (0.16 eV) in r²SCAN+rVV10, 8% in RPBE, 5% in rev-vdW-DF2 and 2% in HSE06. Against four of tungsten's fluorides, which also lack spin–orbit coupling, r²SCAN+rVV10 overbound by a mean 7% (0.9 eV). Removal energies haven't been checked against measurements, and aren't etch rates. They can jump by several eV between coverages, with how well the hole heals. Of about 1,600 whose remaining atoms another calculation also reached, a fifth were over 10% lower with the rest in its lowest known form. RPBE's removal energies can be far below the others'. In one test each on Si, TiN and HfO₂, relaxing the slabs in RPBE at its own volume raised them by 1, 5 and 19% (up to 0.65 eV), which closed under a fifth of that difference. A second search, twice as hard and from another seed, ended over 0.05 eV a cell above or below the first in 3 of 78 plain overlayers, and in 33 of 76 rebuilt layers. Those 33 differed by a median 3% of the mean reaction energy (0.04 eV), and four by over 10%. On the same structures and one k-point, VASP differed from our DFT code by a mean 0.7% in both 173 reaction energies (0.01 eV) and 100 removal energies (0.03 eV).", "lowest_structure_in_r²SCAN+rVV10": "The added atoms lie on the surface, and break none of its back bonds. Still whole: 0 of the 1 HCl. Formed, and still on the surface: 1 H₂O (1 bonded to an atom of the surface).", "reaction_energies_eV (negative is downhill)": [{"reaction": "HCl(g) → HCl(surface, split or whole)", "mean_from_the_starting_surface": {"r²SCAN+rVV10": -1.1, "RPBE": -0.67, "rev-vdW-DF2": -1.03, "HSE06": -0.92}, "methods_on_its_sign": "they agree"}], "taking_off_an_atom": {"about": "The energy to take one atom of the surface into the gas, alone or with ligands from within 5 Å. PET-MAD-S ranked up to 12 unlike atoms that have enough within that reach, mostly with only their own and the nearest others, and DFT relaxed what the easiest of those left behind. That had no further search, so each value is an upper bound on its reaction's energy in this cell. A lone atom was taken from a modified site. Bonds and moves are net changes, since a like atom can drop into the hole. Only these products were tried.", "from_this_surface": [{"leaves_as": "H₂O(g)", "its_unpaired_electrons_in_r²SCAN+rVV10": 0, "energy_eV": {"r²SCAN+rVV10": 0.7, "RPBE": 0.38, "rev-vdW-DF2": 0.68, "HSE06": 0.51}, "methods_on_the_sign": "they agree", "bonds_cut": {"Mg–O": 3}, "net_bonds_gained_by_the_rest": {"Mg–Cl": 3}, "its_ligands": "It had 2 of its 2 ligands already.", "atoms_tried": 9, "largest_move_of_the_rest_Å": 2.29}]}, "the_modified_layer": {"about": "All in r²SCAN+rVV10, as means over each group. For the surface's own atoms, two numbers are the values before and after the modification. Bonds are judged by distance. A back bond joins two of the starting surface's atoms, other than H and terminal groups, and counts as broken once it's 25% longer or another atom has gone into it. ICOHP (more negative for a stronger covalent bond, and not a bond energy) and the bond order ICOBI come from our DFT code's own, still provisional projection, and compare only between bonds of the same elements. Bader's charges are left out where their basins are in doubt. Löwdin's depend on the projection, and show only trends. An H on an anion can lie near enough to Mg to count as bonded to it, here and in the removals, which is only a contact.", "added_atoms": [{"atoms": "1 Cl, held by hydrogen bonds alone", "Bader_charge_e": -0.78, "Löwdin_charge_e": -0.61}, {"atoms": "1 H, bonded to 1 O", "height_over_those_Å": 0.36, "Bader_charge_e": 0.62, "Löwdin_charge_e": 0.39, "H–O": {"length_Å": 0.977, "ICOHP_eV": -9.18, "ICOBI": 0.75}}], "lowest_and_highest_added_atom_over_the_starting_top_Å": [-0.36, 1.64], "mean_distance_to_the_nearest_like_added_atom_Å": {"H": 10.28, "Cl": 10.28}, "the_surface's_atoms": [{"atoms": "1 O, bonded to 1 H of the added atoms", "rise_Å": 0.24, "Bader_charge_e": [-1.43, -1.38], "change_of_Löwdin_charge_e": 0.25, "back_bonds_an_atom": {"before": 3.0, "kept": 3.0}, "kept_back_bonds": {"to": "Mg", "length_Å": [2.016, 2.236], "ICOHP_eV": [-1.52, -0.86], "ICOBI": [0.138, 0.078]}}], "broken_back_bonds_in_the_cell": 0, "held_by_hydrogen_bonds_alone": {"Cl⁻": 1}}, "levels_eV": {"about": "The edges are the highest filled and lowest empty levels on the mesh, from the vacuum over the top face. The whole slab's are often states of its untreated back, so the upper half's take only levels with a third or more of their weight above about the starting slab's middle, and can jump by 1 eV or more as a level crosses that share. They are a thin slab's, which may be surface states, and aren't the bulk's ionisation energy or electron affinity.", "edges": {"r²SCAN+rVV10": {"before": {"whole_slab": [-3.83, -0.58], "upper_half": [-3.83, -0.58]}, "after": {"whole_slab": [-6.17, -2.9], "upper_half": [-6.17, -1.59]}}, "HSE06": {"before": {"whole_slab": [-4.51, -0.66], "upper_half": [-4.51, -0.66]}, "after": {"whole_slab": [-6.91, -3.04], "upper_half": [-6.91, -1.62]}}}, "rise_of_the_vacuum_level_over_the_held_atoms'_potential": {"r²SCAN+rVV10": 2.35, "RPBE": 2.3, "rev-vdW-DF2": 2.27, "HSE06": 2.41}}, "other_structures": {"others_that_r²SCAN+rVV10_relaxed_to_within_0.01_to_0.2_eV_a_cell": 1, "some_with_other_sites_or_bonds (which needn't be the next lowest)": [{"r²SCAN+rVV10_energy_above_this_one_eV_a_cell": 0.22, "added_atoms": "1 Cl bonded to 3 Mg; 1 H bonded to 1 O. Broken bonds of the surface's own: 3."}]}, "structure": {"about": "Relaxed in r²SCAN+rVV10, in Cartesian Å, and without its 60 deepest atoms.", "cell": [[10.276, 0.0, 0.0], [-5.138, 8.899, 0.0], [0.0, 0.0, 28.0]], "added": ["Cl 1.61 0.21 12.53", "H 0.24 2.34 10.54"], "others": ["H 1.10 1.09 11.04", "H 5.97 4.51 10.90", "H 0.81 7.46 10.90", "H -1.78 6.05 10.90", "H 3.48 5.97 10.90", "H 5.91 1.45 10.89", "H 0.96 4.56 10.89", "H 3.35 2.85 10.89", "H 8.36 2.93 10.89", "H 8.69 0.00 10.88", "H -4.16 7.65 10.86", "H 3.16 0.01 10.86", "O 0.79 1.61 10.18", "O -1.65 2.93 9.97", "O 0.86 4.41 9.95", "O -1.72 5.94 9.95", "O 6.02 4.44 9.95", "O 0.85 7.40 9.95", "O 3.42 5.92 9.94", "O 6.01 1.48 9.94", "O 3.42 2.95 9.94", "O 3.44 8.90 9.93", "O -4.28 7.46 9.92", "O 3.38 0.02 9.91", "Mg -0.87 4.47 8.91", "Mg 4.30 4.44 8.91", "Mg 1.71 8.88 8.91", "Mg -3.43 5.95 8.90", "Mg -0.87 7.43 8.90", "Mg 4.28 7.40 8.90", "Mg 4.29 1.47 8.90", "Mg 1.71 5.93 8.89", "Mg 6.86 2.97 8.89", "Mg 1.76 2.99 8.84", "Mg 9.36 1.44 8.81", "Mg -3.40 8.86 8.79", "O 0.00 2.95 7.70", "O 7.71 4.44 7.67", "O 0.00 5.93 7.67", "O 5.14 2.96 7.66", "O 2.57 7.42 7.66", "O 2.55 1.48 7.66", "O 5.14 5.93 7.66", "O -0.01 8.90 7.66", "O 0.01 0.01 7.66", "O 2.57 4.45 7.66", "O 7.70 1.48 7.65", "O -2.57 7.41 7.63"]}, "run_times": ["r²SCAN+rVV10 relaxation of the starting surface in our DFT code, with other functionals' single points (108 atoms): 1,101 s on 16 vCPUs (Intel Xeon).", "r²SCAN+rVV10 relaxations of a gas in our DFT code, with other functionals' single points, 2 runs (2 to 3 atoms): 291 to 800 s each on 8 vCPUs (AMD EPYC).", "relaxations with the treatment undone, on the learned potential PET-MAD-S (1.6): 48 s on 16 vCPUs (Intel Xeon).", "HSE06 single points in our DFT code, from r²SCAN+rVV10's states (108 atoms): 706 s on 32 vCPUs (AMD EPYC 9755).", "basin hopping on the learned potentials PET-MAD-XS and PET-MAD-S (1.6), 2 runs (110 atoms): 1,162 to 1,829 s each on 16 vCPUs (AMD EPYC, Intel Xeon).", "r²SCAN+rVV10 relaxations of a coverage's candidates in our DFT code, with other functionals' single points (110 atoms): 1,197 s on 16 vCPUs (AMD EPYC).", "relaxations with a learned potential, and not DFT (110 atoms): 2 s on one shared H100.", "r²SCAN+rVV10 relaxations of the surfaces that products leave behind, in our DFT code, with other functionals' single points (107 atoms): 292 s on 16 vCPUs (AMD EPYC).", "HSE06 single points in our DFT code, from r²SCAN+rVV10's states (110 atoms): 58 s on one H100."]}